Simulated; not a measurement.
{"formula": "Ba6Rh2As", "space_group": "C2/m", "property": "plasma frequency and Fermi velocity", "method": {"name": "r²SCAN+rVV10", "program": "The DFT code and BoltzTraP2 26.3.1", "known_error": "In our tests on 28 metals, its plasma frequencies missed the measured ones by 13% in the median and were mostly too high, most of all in the magnets Fe and FeSn, at 1.7 and 2.6 times the measured."}, "notes": ["BoltzTraP2 interpolated the bands from 481 irreducible k-points. The sums over the Fermi surface are at 300 K, without spin–orbit coupling. The plasma frequency is Drude's, unscreened. All electrons are taken to have one mean free path λ, which isn't calculated. Correlations that make electrons heavier are left out.", "These are the figures of the magnetic order that is given, and can change much with that order."], "caution": "The crystal's structure or ground state is in some doubt; see the notes after the results.", "structure": {"cell": {"a": 17.283, "b": 5.279, "c": 7.773, "beta": 70.06}, "sites": [["Ba", "4i", 0.1702, 0, 0.1334], ["Ba", "4i", 0.1704, 0, 0.6267], ["Ba", "4i", 0.5002, 0, 0.7393], ["Rh", "4i", 0.3337, 0, 0.6578], ["As", "2a", 0, 0, 0]], "relaxed_in": "r²SCAN+rVV10", "starting_structure": "a calculated one from the Alexandria database"}, "values": {"plasma_frequency_eV": 1.43, "rms_fermi_velocity_1e5_m_per_s": 2.49, "resistivity_times_mean_free_path_1e-16_ohm_m2": 63.5, "lowest_plasma_frequency_eV": 0.96, "highest_plasma_frequency_eV": 1.64, "resistivity_times_mean_free_path_along_best_axis_1e-16_ohm_m2": 48.5, "resistivity_times_mean_free_path_along_worst_axis_1e-16_ohm_m2": 123, "spin_polarisation_of_current_percent": 2}, "ground_state": {"method": "r²SCAN+rVV10", "program": "dft", "energy_above_hull_meV_per_atom": 29, "magnetic_order": "ferromagnetic", "kind_of_order_is_decided_in_this_method": false}, "notes_on_the_results": {"notes": ["The plasma frequency is 1.64 eV along b, 1.59 at 9° from a and 0.96 at 9° from the normal to the ab plane, with a root mean square of 1.43.", "The resistivity times λ is 48.5 × 10⁻¹⁶ Ω m² along b, 54.1 at 9° from a and 123 at 9° from the normal to the ab plane, with a harmonic mean of 63.5.", "The mean plasma frequency is 1.02 eV for the majority spin and 1.00 eV for the minority spin, which add in squares. In these sums the two spins have 0.28 and 0.19 states per eV and atom, with root-mean-square velocities of 2.29 and 2.77 × 10⁵ m/s. With one relaxation time, the current's spin polarisation is 2%, in favour of the majority spin.", "The remaining notes are on the crystal's structure and ground state.", "The crystal's relaxation moved far from the starting structure.", "The crystal's strongest bonds, judged by their lengths, formed layers before its relaxation, and now form a three-dimensional network.", "The magnetic order is undecided, since a rougher run with opposed spins, which are slight within the atomic spheres, ended near or below parallel spins and wasn't followed up. DFT often gives a metal weak moments that the real one lacks, so this one's may not be real."]}, "run_times": {"this_property": ["r²SCAN+rVV10 single point with band energies, 5 runs (9 atoms, 315 k-points, spin-polarised): from 81 s (bands at 70 k-points) to 1.8 min (bands at 320 k-points) on 16 vCPUs (AMD EPYC), summing to 8.0 min.", "BoltzTraP2, band interpolation and Boltzmann transport, 3 runs (9 atoms, 8 bands): from 2 s (70 irreducible k-points) to 3 s (481 irreducible k-points) on 4 vCPUs (AMD EPYC), summing to 7 s.", "Together these used 2.1 vCPU-hours."]}}